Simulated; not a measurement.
{"series": "Interstitial O, in a stack of monoclinic HfO₂(010) between W(110) electrodes with 5.6 more O per nm², by its depth", "what_changes": "its depth", "about": "These values are gathered from the members' own records, and the series may have further members that aren't given here. A pair of members is compared in the methods that have both. The methods disagree on it if two put it in opposite orders, each by more than any stated margin, and it's otherwise too close to tell if one is within that margin. Signs are counted likewise. A percentage is null where the mean size is within the margin. Agreement between methods doesn't show that they're right.", "quantities": [{"quantity": "the formation energy at the electrode's Fermi level, with atoms from their elements, in eV", "methods_and_checks": ["Plane-wave PAW DFT, with waves that fade out about a cutoff of 510 eV and end at 561, a shifted 2×2×1 k-mesh and 0.2 eV of Gaussian smearing, extrapolated to none. The meta-GGA r²SCAN relaxed all the atoms, and so did the screened hybrid HSE06 for a defect that was put over 3.5 Å into the oxide. The other values, with the meta-GGA LAK's and the GGA PBEsol's, are single points on r²SCAN's structures. Each functional's last run had a search for lower electronic states, and a free spin unless a note says otherwise. A hybrid gives the oxide the widest gap of these, and is the least suited to the metal. Against 10 measured barriers for electrons, in stacks with stoichiometric interfaces, HSE06 was 1.34 eV off on average (42% of their size), mostly too low. That failed our check, as it did no better between like cases than predicting no change. Against 8 measured barriers for electrons, in stacks with oxidised interfaces, HSE06 was 0.80 eV off on average (25% of their size), mostly too low. That failed our check, as it did no better between like cases than predicting no change. A defect's shift of the barrier had the measured sign in 9 of 9 cases in HSE06, as a median over sites, though 7 of those medians were under 0.1 eV. No formation energy or size of a shift was checked. The cell is neutral, so any charge on the defect comes from the electrodes, whose Fermi level sets it. Every value is for this cell's 9.4 × 10¹³ defects per cm², with no correction to a lone defect. Inside the oxide that density favours smaller charges, lowers a positive defect's levels and raises a negative one's. No value has vibrations or temperature."], "members": [{"member": "3.5 Å inside the electrode from interface 1", "note": "In r²SCAN the bonding also changed over 5 Å from the defect (W69–O78), which is particular to this model, and the bands' shifts include that dipole.", "HSE06": 0.56, "LAK": 0.65, "r²SCAN": 0.17, "PBEsol": -0.09}, {"member": "1.5 Å from the electrode's outer plane at interface 1", "HSE06": -3.79, "LAK": -3.91, "r²SCAN": -4.06, "PBEsol": -4.0}, {"member": "9.7 Å from the electrode's outer plane at interface 1, in the monoclinic HfO₂", "note": "Its charge state is −2 in HSE06, LAK and r²SCAN. In HSE06 and r²SCAN the bonding also changed over 5 Å from the defect (W1–O238), which is particular to this model, and the bands' shifts include that dipole. By a continuum model that is good to about a factor of two, with a charge of −2 its periodic copies raise the formation energy by roughly 0.3 eV, against a lone defect's between the same electrodes.", "HSE06": -1.05, "LAK": -1.36, "r²SCAN": -1.47}, {"member": "1.3 Å from the electrode's outer plane at interface 2", "note": "The barrier's shift is this form's, and not the defect's in general. In r²SCAN another form is 0.10 eV higher, and at this cell's density shifts it by −0.21 eV instead of −0.07.", "HSE06": -3.66, "LAK": -3.84, "r²SCAN": -3.87, "PBEsol": -3.77}], "agreement": {"margin": 0.05, "all methods": {"on_each_member's_sign": {"agree": 3, "disagree": 1}, "on_each_pair's_order": {"agree": 6, "disagree": 0}}, "LAK against HSE06": {"on_each_member's_sign": {"agree": 4, "disagree": 0}, "on_each_pair's_order": {"agree": 6, "disagree": 0}, "mean_difference": -0.13, "mean_absolute_difference_as_percent_of_the_mean_size": 7.7, "mean_absolute_difference_in_changes_between_members_as_percent_of_their_mean_size": 8.0}, "r²SCAN against HSE06": {"on_each_member's_sign": {"agree": 4, "disagree": 0}, "on_each_pair's_order": {"agree": 6, "disagree": 0}, "mean_difference": -0.322, "mean_absolute_difference_as_percent_of_the_mean_size": 14.2, "mean_absolute_difference_in_changes_between_members_as_percent_of_their_mean_size": 4.8}, "PBEsol against HSE06": {"on_each_member's_sign": {"agree": 2, "disagree": 1}, "on_each_pair's_order": {"agree": 3, "disagree": 0}, "mean_difference": -0.323, "mean_absolute_difference_as_percent_of_the_mean_size": 12.1, "mean_absolute_difference_in_changes_between_members_as_percent_of_their_mean_size": 12.4}}}, {"quantity": "the shift of the electron barrier at the nearer interface, in eV", "methods_and_checks": ["Plane-wave PAW DFT, with waves that fade out about a cutoff of 510 eV and end at 561, a shifted 2×2×1 k-mesh and 0.2 eV of Gaussian smearing, extrapolated to none. The meta-GGA r²SCAN relaxed all the atoms, and so did the screened hybrid HSE06 for a defect that was put over 3.5 Å into the oxide. The other values, with the meta-GGA LAK's and the GGA PBEsol's, are single points on r²SCAN's structures. Each functional's last run had a search for lower electronic states, and a free spin unless a note says otherwise. A hybrid gives the oxide the widest gap of these, and is the least suited to the metal. Against 10 measured barriers for electrons, in stacks with stoichiometric interfaces, HSE06 was 1.34 eV off on average (42% of their size), mostly too low. That failed our check, as it did no better between like cases than predicting no change. Against 8 measured barriers for electrons, in stacks with oxidised interfaces, HSE06 was 0.80 eV off on average (25% of their size), mostly too low. That failed our check, as it did no better between like cases than predicting no change. A defect's shift of the barrier had the measured sign in 9 of 9 cases in HSE06, as a median over sites, though 7 of those medians were under 0.1 eV. No formation energy or size of a shift was checked. The cell is neutral, so any charge on the defect comes from the electrodes, whose Fermi level sets it. Every value is for this cell's 9.4 × 10¹³ defects per cm², with no correction to a lone defect. Inside the oxide that density favours smaller charges, lowers a positive defect's levels and raises a negative one's. No value has vibrations or temperature."], "members": [{"member": "3.5 Å inside the electrode from interface 1", "note": "In r²SCAN the bonding also changed over 5 Å from the defect (W69–O78), which is particular to this model, and the bands' shifts include that dipole.", "HSE06": 0.01, "LAK": 0.01, "r²SCAN": 0.0, "PBEsol": 0.0}, {"member": "1.5 Å from the electrode's outer plane at interface 1", "HSE06": 0.04, "LAK": 0.03, "r²SCAN": 0.03, "PBEsol": 0.02}, {"member": "1.3 Å from the electrode's outer plane at interface 2", "note": "The barrier's shift is this form's, and not the defect's in general. In r²SCAN another form is 0.10 eV higher, and at this cell's density shifts it by −0.21 eV instead of −0.07.", "HSE06": -0.07, "LAK": -0.08, "r²SCAN": -0.07, "PBEsol": -0.07}], "agreement": {"margin": 0.02, "all methods": {"on_each_member's_sign": {"agree": 1, "disagree": 0, "too_close_to_tell": 2}, "on_each_pair's_order": {"agree": 2, "disagree": 0, "too_close_to_tell": 1}}, "LAK against HSE06": {"on_each_member's_sign": {"agree": 2, "disagree": 0, "too_close_to_tell": 1}, "on_each_pair's_order": {"agree": 2, "disagree": 0, "too_close_to_tell": 1}, "mean_difference": -0.00667, "mean_absolute_difference_as_percent_of_the_mean_size": 16.7, "mean_absolute_difference_in_changes_between_members_as_percent_of_their_mean_size": 9.1}, "r²SCAN against HSE06": {"on_each_member's_sign": {"agree": 2, "disagree": 0, "too_close_to_tell": 1}, "on_each_pair's_order": {"agree": 3, "disagree": 0}, "mean_difference": -0.00667, "mean_absolute_difference_as_percent_of_the_mean_size": 16.7, "mean_absolute_difference_in_changes_between_members_as_percent_of_their_mean_size": 9.1}, "PBEsol against HSE06": {"on_each_member's_sign": {"agree": 1, "disagree": 0, "too_close_to_tell": 2}, "on_each_pair's_order": {"agree": 2, "disagree": 0, "too_close_to_tell": 1}, "mean_difference": -0.01, "mean_absolute_difference_as_percent_of_the_mean_size": 25.0, "mean_absolute_difference_in_changes_between_members_as_percent_of_their_mean_size": 18.2}}}]}